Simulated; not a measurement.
{"formula": "InTaO4", "space_group": "P2/c", "property": "phonon spectrum", "method": {"name": "harmonic phonons by finite displacements in r²SCAN", "program": "The DFT code for the forces and phonopy 4.13 for the interpolation, with our own scripts for the force constants and sums", "known_error": "In our tests of r²SCAN on insulators without moments, the highest optical frequency at Γ, without any longitudinal shift, was typically 1.3% from the measured one (91 crystals) and the entropy at 298 K 1.2% (62), with nine in ten within about 6 and 4%, but one soft polar mode was 30% too low."}, "notes": ["The force constants are from frozen waves at 10 distinct wavevectors, on a superlattice that is at least 14 Å across.", "The LO–TO splitting is from Born charges and ε∞ found by perturbation theory with r²SCAN.", "The sums over the modes are given whether or not the crystal survives to each temperature, and leave out anharmonicity and thermal expansion.", "An instability between the calculated wavevectors could be missed, as could a weak one to a uniform strain.", "The Debye temperature is that of a Debye spectrum with the same mean frequency, and can lie far from the usual one, which rests on the sound waves.", "The dispersion's lines are in the reciprocal axes of the conventional cell, and run from Γ up to the wave that doubles the primitive cell. A point with * is interpolated, which is least sure for the lowest branches, and can make a real mode imaginary. At ζ = 0 the longitudinal modes have their shift for that direction.", "Wavevectors q are in the reciprocal axes of the conventional cell.", "The values leave out spin–orbit coupling.", "The remaining notes are on the crystal's structure and ground state.", "In a wide-gap oxide of Ti, V, Nb, Ta, Mo or W, the gap in r²SCAN is typically 0 to 15% below the measured edge of absorption, by our tests."], "values": {"has_imaginary_modes": false, "highest_frequency_cm-1": 823, "optical_frequencies_at_gamma_cm-1": [108, 114, 144, 154, 167, 181, 184, 185, 218, 224, 263, 276, 287, 293, 300, 329, 336, 361, 410, 416, 446, 473, 481, 497, 517, 519, 600, 615, 645, 657, 680, 777, 821], "frequencies_at_zone_boundary_cm-1": {"q = (0, 1/2, 0)": [64, 73, 93, 106, 125, 157, 159, 168, 170, 183, 206, 206, 235, 246, 287, 290, 295, 298, 372, 379, 382, 391, 402, 446, 466, 489, 497, 523, 567, 611, 658, 671, 674, 685, 810, 823], "q = (1/2, 1/2, 0)": [69, 76, 107, 118, 126, 129, 170, 178, 179, 199, 209, 212, 235, 238, 272, 274, 274, 320, 337, 356, 384, 410, 428, 442, 468, 477, 491, 531, 567, 586, 626, 654, 654, 771, 795, 816], "q = (1/2, 0, 1/2)": [84, 84, 88, 88, 141, 141, 152, 152, 210, 210, 219, 219, 236, 236, 272, 272, 303, 303, 322, 322, 411, 411, 434, 434, 451, 451, 514, 514, 572, 572, 631, 631, 727, 727, 804, 804], "q = (0, 0, 1/2)": [85, 85, 97, 97, 122, 122, 172, 172, 180, 180, 228, 228, 240, 240, 248, 248, 299, 299, 357, 357, 373, 373, 440, 440, 480, 480, 520, 520, 580, 580, 650, 650, 723, 723, 800, 800], "q = (1/2, 0, 0)": [88, 93, 100, 118, 149, 154, 156, 178, 181, 186, 195, 197, 236, 248, 255, 260, 301, 314, 325, 333, 335, 419, 426, 456, 466, 483, 491, 530, 567, 602, 604, 617, 681, 794, 800, 816], "q = (0, 1/2, 1/2)": [95, 95, 112, 112, 147, 147, 160, 160, 197, 197, 204, 204, 244, 244, 250, 250, 324, 324, 343, 343, 387, 387, 451, 451, 470, 470, 501, 501, 576, 576, 637, 637, 720, 720, 808, 808], "q = (1/2, 1/2, 1/2)": [96, 96, 109, 109, 114, 114, 122, 122, 213, 213, 230, 230, 242, 242, 279, 279, 313, 313, 336, 336, 403, 403, 426, 426, 487, 487, 495, 495, 567, 567, 639, 639, 722, 722, 799, 799]}, "dispersion_cm-1": {"(ζ, 0, 0)": {"ζ = 0": [0, 0, 0, 108, 114, 144, 159, 167, 181, 185, 200, 218, 257, 276, 281, 287, 293, 300, 329, 347, 361, 410, 416, 447, 476, 481, 517, 519, 525, 600, 645, 657, 680, 777, 798, 821], "ζ = 1/4*": [52, 56, 95, 112, 116, 153, 159, 165, 175, 193, 195, 207, 257, 266, 268, 275, 298, 298, 332, 334, 354, 413, 430, 442, 474, 487, 507, 518, 543, 586, 642, 648, 668, 786, 797, 820], "ζ = 1/2": [88, 93, 100, 118, 149, 154, 156, 178, 181, 186, 195, 197, 236, 248, 255, 260, 301, 314, 325, 333, 335, 419, 426, 456, 466, 483, 491, 530, 567, 602, 604, 617, 681, 794, 800, 816]}, "(0, ζ, 0)": {"ζ = 0": [0, 0, 0, 108, 114, 144, 154, 167, 184, 185, 189, 218, 224, 263, 276, 287, 300, 323, 336, 361, 362, 410, 416, 473, 481, 481, 497, 517, 586, 615, 645, 657, 680, 690, 813, 821], "ζ = 1/4*": [36, 45, 77, 105, 124, 132, 159, 177, 179, 189, 199, 204, 230, 256, 280, 287, 298, 311, 354, 360, 377, 404, 407, 468, 474, 484, 493, 520, 577, 612, 651, 662, 678, 689, 812, 822], "ζ = 1/2": [64, 73, 93, 106, 125, 157, 159, 168, 170, 183, 206, 206, 235, 246, 287, 290, 295, 298, 372, 379, 382, 391, 402, 446, 466, 489, 497, 523, 567, 611, 658, 671, 674, 685, 810, 823]}, "(0, 0, ζ)": {"ζ = 0": [0, 0, 0, 108, 114, 144, 156, 167, 181, 185, 188, 218, 228, 276, 287, 291, 293, 300, 329, 361, 396, 410, 416, 447, 481, 490, 517, 519, 584, 600, 645, 657, 680, 745, 777, 821], "ζ = 1/4*": [48, 54, 89, 121, 126, 128, 139, 147, 181, 190, 216, 224, 239, 260, 261, 274, 297, 301, 338, 361, 380, 399, 424, 450, 482, 483, 516, 523, 583, 584, 647, 653, 700, 739, 786, 813], "ζ = 1/2": [85, 85, 97, 97, 122, 122, 172, 172, 180, 180, 228, 228, 240, 240, 248, 248, 299, 299, 357, 357, 373, 373, 440, 440, 480, 480, 520, 520, 580, 580, 650, 650, 723, 723, 800, 800]}}, "density_of_states": {"bin_width_cm-1": 50, "percent_of_modes": [1, 7, 11, 9, 11, 9, 7, 5, 7, 8, 5, 4, 5, 3, 2, 3, 4]}, "mean_frequency_cm-1": 366, "mean_frequency_by_element_cm-1": {"In": 174, "Ta": 181, "O": 460}, "debye_temperature_of_the_mean_frequency_K": 702, "widest_gap_cm-1": 0, "zero_point_energy_meV_per_atom": 68.1, "vibrational_free_energy_meV_per_atom": {"50 K": 68, "100 K": 66, "200 K": 57, "298 K": 41, "600 K": -45, "1000 K": -214}, "vibrational_entropy_J_per_K_mol_atoms": {"50 K": 1.2, "100 K": 4.8, "200 K": 12.6, "298 K": 19.4, "600 K": 34.2, "1000 K": 46.3}, "isochoric_heat_capacity_J_per_K_mol_atoms": {"50 K": 2.9, "100 K": 7.8, "200 K": 14.9, "298 K": 18.8, "600 K": 23.0, "1000 K": 24.2}, "isochoric_specific_heat_at_298_K_J_per_g_K": 0.314, "mean_on_site_force_constant_N_per_m": {"In": 253, "Ta": 531, "O": 233}, "rms_displacement_along_one_axis_at_298_K_Å": {"In": 0.065, "Ta": 0.058, "O": 0.076}, "rms_displacement_along_one_axis_at_0_K_Å": {"In": 0.032, "Ta": 0.027, "O": 0.054}, "rms_displacement_by_axis_at_298_K_Å": {"In": {"a": 0.064, "b": 0.067, "c": 0.063}, "Ta": {"a": 0.059, "b": 0.058, "c": 0.056}, "O": {"a": 0.077, "b": 0.077, "c": 0.075}}}, "measured": ["The measured highest Raman-active phonon that isn't an LO mode is 829 cm⁻¹, at room temperature, by Raman scattering, on a polycrystal (Errandonea et al., arXiv:1610.06739, 2016).", "A measured frequency includes anharmonicity, which a harmonic one leaves out, and a mode that the measurement doesn't see can lie higher.", "Measured: highest zone-centre phonon 829 cm⁻¹ (powder, Raman scattering)."], "structure": {"cell": {"a": 4.843, "b": 5.799, "c": 5.168, "beta": 91.31}, "sites": [["In", "2e", 0, 0.1772, 0.25], ["Ta", "2f", 0.5, 0.6733, 0.25], ["O", "4g", 0.2404, 0.1202, 0.5994], ["O", "4g", 0.2856, 0.3969, 0.0633]], "relaxed_in": "r²SCAN", "starting_structure": "a measured one from the Crystallography Open Database"}, "ground_state": {"method": "r²SCAN", "program": "dft", "energy_above_hull_meV_per_atom": 0, "magnetic_order": "none"}, "notes_on_the_results": {"notes": ["The optical frequencies at Γ are without the shift of the longitudinal modes, which takes none above the highest.", "The zone's boundary is listed only where a wave doubles the cell. The softest mode there has 55% of its kinetic energy on Ta and 38% on In.", "The spectrum has no gap wider than 6 cm⁻¹."]}, "run_times": {"this_property": ["r²SCAN single point, 21 runs (12 atoms, 96 k-points): 8 to 42 s each on 4 vCPUs, summing to 7.8 min.", "r²SCAN single point, 101 runs: from 8 s (24 atoms, 48 k-points) to 60 s (48 atoms, 24 k-points) on 16 vCPUs, summing to 26 min.", "r²SCAN DFPT permittivity and Born charges with their ground state (12 atoms, 72 k-points, 288-point k-mesh for the field's response in a reduced basis): 87 s on 16 vCPUs (Intel Xeon).", "phonopy, phonon spectrum and thermal properties from given force constants (12 atoms): 8 s on 4 vCPUs (Intel Xeon).", "phonopy, phonon density of states from given force constants (12 atoms): 4 s on 4 vCPUs (Intel Xeon).", "phonopy, phonon dispersion from given force constants (12 atoms): 1 s on 4 vCPUs (Intel Xeon).", "Together these used 8.0 vCPU-hours."]}}